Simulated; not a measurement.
{"formula": "KGeH3", "space_group": "P2_1/m", "property": "point defect", "of": {"defect": "Ge on K's site"}, "method": {"name": "r²SCAN supercell at one k-point, searched from several starting structures in PBEsol, corrected for its size, and set against HSE06's band edges", "program": "VASP 6.6.1, with our DFT code for the band edges and the permittivity, and pydefect 0.10.1 for the correction"}, "notes": ["Charges from +3 to −1 were calculated, in a supercell of 60 atoms whose images lie 10.7 Å apart. There, at one mean-value k-point, away from Γ, VASP relaxed 20 defect structures with PBEsol, and then, with r²SCAN, the best at each charge that the defect held. A relaxation stops, often at its first step in the second functional, once it is predicted to gain under 4 meV more in the first or 8 meV in the second, and that gain is counted. One that runs out of steps may have up to 50 meV left. The size correction (after Kumagai and Oba) uses a static permittivity of 5.8 to 7.5 by axis.", "Only the nearest neighbours are listed, so longer bonds may be left out.", "The remaining notes are on the crystal's structure and ground state.", "The gap in r²SCAN is typically 20 to 30% too narrow, by our tests."], "caution": "Some of these results are doubtful; see the notes after them.", "values": {"stable_charges": null, "transition_levels": null, "formation_energy_with_fermi_level_at_valence_band_top_eV": null, "formation_energy_with_fermi_level_in_mid_gap_eV": null}, "structure": {"cell": {"a": 4.789, "b": 5.369, "c": 6.956, "beta": 110.13}, "sites": [["K", "2e", 0.1412, 0.25, 0.2529], ["Ge", "2e", 0.3817, 0.25, 0.8195], ["H", "2e", 0.7221, 0.25, 0.8363], ["H", "4f", 0.3018, 0.0346, 0.649]], "relaxed_in": "r²SCAN", "starting_structure": "a calculated one, made by putting other elements into a structure from the Materials Project or the Crystallography Open Database and relaxing it with the learned potential PET-OMat"}, "ground_state": {"method": "r²SCAN", "program": "our DFT code", "energy_above_hull_meV_per_atom": 0, "magnetic_order": "none"}, "notes_on_the_results": {"notes": ["The band edges are HSE06's, by our DFT code, 3.1 eV apart. Aligned by the mean electrostatic potential, HSE06's valence-band top lies 0.22 eV below r²SCAN's, and its conduction-band bottom 0.28 eV above r²SCAN's, whose gap is 2.61 eV with the supercell's settings. Unless it is said below, a deep level stays put while those edges move, so its depth changes by that edge's shift.", "The defect's levels aren't settled, since at a charge of +3 and +1 the whole cell rearranged. Started from the same rearrangement, the perfect supercell gains nothing that matters in PBEsol, so the rearrangement is the defect's own, and reaches too far for this cell.", "The study goes on without counting those runs of the defect, so none of the numbers below is settled. That leaves no calculated state at a charge of +3, though one there may be stable. It may lie far lower, so any formation energy below may be far too high, and any charge beyond those that were calculated is a guess. As the Fermi level rises through the gap, the defect's charge goes from +1 to 0, then −1. (+1/0) isn't settled: it comes out 0.52 eV above the valence-band top and 2.59 eV below the conduction-band bottom, but would move towards the trapped hole's level by as much as that one is too deep. The crossing (+1/−1) doesn't depend on that, and lies 1.14 eV above the valence-band top. (0/−1) lies 1.75 eV above the valence-band top and 1.37 eV below the conduction-band bottom: its hole traps itself on and around one Ge (one with 2 H neighbours). That comes from the closed shell's own orbital, counted from the band edge, which avoids the self-interaction that spreads such a carrier. This level moves with that edge, so HSE06's shift is no part of its depth. In our tests a carrier that spreads this far over its neighbours came out 0.2 to 0.3 eV too deep in a cell of the usual size.", "At a charge of +1, it has 4 H at 1.76 to 2.93 Å, where K had 9 H at 2.84 to 2.94 Å (of which 5 H are now 3.19 to 3.94 Å away), and lies 1.1 Å off the site, and 2 H atoms have moved 0.7 Å off their sites. At a charge of −1, it has 2 H at 1.59 to 3.14 Å, where K had 9 H at 2.84 to 2.94 Å (of which 7 H are now 3.30 to 4.61 Å away), and lies 1.7 Å off the site, and 2 H atoms have moved 1.5 to 1.9 Å off their sites. At a charge of 0 the defect has the trapped hole. 33% of its orbital is on one Ge, with 38% in all on two more Ge nearby. The first Ge's 2 bonds to H, of 1.61 Å, shorten by 0.03 Å. The Ge moves 0.36 Å relative to those neighbours.", "Formation energy, not settled: 2.16 eV with the Fermi level in mid-gap (1.63 eV at the valence-band top and 0.79 eV at the conduction-band bottom), with chemical potentials, counted from the elements at 0 K, of 0.00 eV for Ge and −0.62 eV for K, in equilibrium with elemental Ge and solid KGeH (structure by analogy). By these energies the crystal can't form from H₂ at 1000 K and 1 bar (−0.71 eV for H), so the growth that needs the least of that gas is taken, whether or not it is the best. Under the conditions that favour it least, it costs 0.26 eV more.", "At a charge of 0 the defect can capture an electron from the conduction-band bottom, which frees 1.37 eV. Its luminescence isn't settled, since its levels aren't, so these numbers are only for information. The atoms then move, by 4.8 amu^½ Å in mass-weighted distance, and give 0.68 eV to phonons, so the emission peaks at 0.68 eV. Of that relaxation, 0.23 eV is the correction for the cell's size, mostly for the ions' polarisation beyond it. The motion and its forces are only those within the cell. By the forces that set off that motion, the phonons' mean energy is 77 meV, and so the Huang–Rhys factor is 8.9. That makes the band 0.54 eV wide at half its height in the cold, and 0.57 eV at 300 K. The two states' parabolas cross 0.17 eV up, which is the classical barrier to capture without light. Any error in HSE06's gap passes into these energies.", "At a charge of +3 and +1 at least one starting structure didn't settle, or rearranged the whole cell, and is left out.", "These further numbers aren't settled. States at a charge of +3 and +1 aren't counted, since the whole cell rearranged. If they are counted, then by r²SCAN's own states, at +3, +2, +1, 0 and −1, without the trapped one, (+3/+1) lies 0.60 eV above the valence-band top, and (+1/−1) lies 1.51 eV below the conduction-band bottom.", "Another form of this crystal is 3 meV per atom lower, so this one may be unstable to a distortion that this supercell can't hold."], "on_the_method": {"known_error": "This sort of defect wasn't checked systematically, but donors' levels deeper than 0.1 eV were 0.4 eV from measured ones on average, and anion vacancies' 0.6 eV; formation energies were 0.5 eV off for Schottky and Frenkel pairs, nearly all in halides, and a like calculation of neutral oxygen vacancies was 0.8 eV off."}}, "run_times": {"this_property": ["Our DFT code, r²SCAN single point, 2 runs (10 atoms): 7 s (60 k-points) and 13 s (216 k-points) on 4 vCPUs (Intel Xeon).", "Our DFT code, HSE06 single point (10 atoms, 60 k-points): 35 s on 16 vCPUs (Intel Xeon).", "Our DFT code, r²SCAN single point with band energies (10 atoms, 126 k-points, bands at 4 k-points): 11 s on 4 vCPUs (Intel Xeon).", "Our DFT code, r²SCAN DFPT Γ-point phonons, permittivity and Born charges with their ground state (10 atoms, 90 k-points, further k-points of its own for the field's response): 31 s on 16 vCPUs (Intel Xeon).", "pydefect, finite-size charge corrections, 30 runs: 2 to 3 s each on 4 vCPUs, summing to 63 s.", "Its runs, timed or not, include those on the perfect crystal, and any on an element, but not those behind its hull of competing phases."]}}